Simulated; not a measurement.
{"step": "CH4* → CH3* + H*", "covered_by": "CH3*, 12 in the cell, or 7.8 a nm²", "face": "NbSi₂(10-12)", "about": "Part of a network of reactions for the thermal atomic layer deposition of NbSi2 on itself. The slab was cut from the crystal at rev-vdW-DF2's lattice (a = 4.810, c = 6.607 Å), and is 7.6 Å thick, with its lowest 52% of atoms held and Si outermost. In rev-vdW-DF2 it had the lowest surface energy, by only 1 to 3%, of 24 endings of 6 low-index faces that aren't polar, each in its smallest cell, at chemical potentials midway between those of the film's equilibria with its two neighbouring solids. In rev-vdW-DF2's tests of this slab with Cl, CO and an adatom, a finer k-mesh than the energies' moved an energy of adsorption by up to 0.006 eV (0.5%), a wider cell (where the site was the same) by 0.01 eV (1.0%), and more held layers by 0.03 eV (2.5%), where the percentages are of those energies' mean size.", "method": "Plane-wave PAW DFT in our DFT code. rev-vdW-DF2 made the structures and vibrations, from starts that learned potentials proposed, and r²SCAN+rVV10, optB88-vdW and RPBE are single points on those structures. optB88-vdW is close kin to rev-vdW-DF2, so their agreement shows little. RPBE has no dispersion, so it binds large fragments too weakly, to the slab and to each other. A star marks what is adsorbed. Energies are electronic, with no zero-point energy unless they say so. PET-MAD ran with D3 dispersion. The slab is Nb27Si60, with its lowest 45 atoms held, in a cell of 1.53 nm² by 25 Å, with a dipole correction. Its k-mesh is 2×2 shifted for structures and 3×3 shifted for energies, which are extrapolated from a Gaussian smearing of 0.2 eV. Each energy had a search for lower electronic states. rev-vdW-DF2's also tested for a magnet, and the other methods have spin only where it found one. In a bond or a structure the slab's atoms are marked (s) and the layer's (l), and z is from the slab's highest atom under the layer alone. Atoms count as bonded within 1.22 times the sum of their covalent radii plus 0.1 Å, and hollows of different stacking aren't told apart. Wavenumbers are with the slab held still, so by the reduced mass the stretch of a bond to one of its atoms is too low, by up to about half where that atom is much the lighter. The layer is held still too, so the stretch of a heavy atom's bond to one of its light atoms can be several times too low. The layer's copies are spectators, and whatever the equation names is added to them. Every structure has that same count, which stay whole on the slab but are arranged anew, and its energy is taken against the layer alone, as its own search arranged it, which needn't be the lowest way. What is added can squeeze the spectators into the rest of a small cell, which can cost more than on a wide face at this coverage. Only a metal atom that is added, bare or in a complex, may bond to spectators, and not if one of its ligands is their like. Any other bond to one counts as another species, and so as another step. Whether such a layer would form, or last at a process's temperature, isn't tested here. Each reactant and product is at its lowest found, in a cell of its own with the whole layer.", "the_layer_alone_in_rev-vdW-DF2": {"copies_by_their_bonds": {"C to 1 Si": 6, "C to 1 Nb and 1 Si; H to 1 Nb": 5, "C to 1 Nb": 1}, "it_rebuilds_the_face": "It moves atoms of the slab by up to about 1.5 Å."}, "search": "The learned potential PET-MAD began 18 scans and 40 guesses with the bonds half made, tried tops in 64 further arrangements of the spectators, and refined the lowest. DFT tried 3 of its lowest paths, and a lower one may exist. Moves between sites, of the spectators too, are taken to be faster than the step.", "known_errors": ["Against 15 barriers of small molecules on Ru, Rh, Ir and NiAl, derived from measurements (three are those of functionals that match molecular beams, one of them RPBE), the mean absolute error was 0.41 eV (46% of the mean size) in rev-vdW-DF2, 0.50 (55%) in r²SCAN+rVV10, 0.35 (39%) in optB88-vdW and 0.16 (18%) in RPBE. On average rev-vdW-DF2 put the 7 from the gas 0.56 eV (77%) too low, the 5 splittings on the surface 0.29 eV (31%) too low and the 3 recombinations 0.28 eV (22%) too high. In rev-vdW-DF2, 29 differences between them of over 0.2 eV (0.87 on average) were 58% off, and 86% had the right sign. So rev-vdW-DF2 missed our pass mark (0.2 eV and 25%, with differences under 50% off and 85% right in sign). RPBE met it. Trends between faces are barely tested. No measured case had a halogen, a precursor or a large ligand, or was on Mo or a silicide.", "That check is of clean faces. Among spectators only two values were checked, water's binding among O on Ru and CO's barrier to burning among O on Rh (with 0.44 of a layer, against the measured 0.5), and the mean absolute error was 0.18 eV (20% of the mean size) in rev-vdW-DF2, 0.33 (37%) in r²SCAN+rVV10, 0.18 (21%) in optB88-vdW and 0.27 (30%) in RPBE. These are too few for a pass.", "A lower arrangement may exist. A fragment that is no step's reactant has seldom had such a start.", "Of 161 random states and tops on covered faces, a search twice as long from another seed found one lower by over 0.1 eV for 29 (18%), by 1.12 eV at most, and only a higher one for 25. It found one for 1 of the 2 that had none.", "In 14 random cases with no spin in the narrower cells, VASP's r²SCAN+rVV10 gave the saddles' heights over their two ends within 0.008 eV of this program's on average (1.0% of their mean size), and 0.04 eV at worst."], "outcome": "The top is a saddle that was converged on DFT's forces, with a negative curvature along its mode. DFT relaxations from its two sides gave the structures before and after it. Those could stop at 0.05 eV/Å, so either may be a shelf and no true minimum.", "top_above_the_reactants_eV": {"covered": {"rev-vdW-DF2": 1.22, "r²SCAN+rVV10": 1.31, "optB88-vdW": 1.29, "RPBE": 1.58, "range": "0.36 eV, 27% of their mean size (0.09 eV without RPBE)"}, "clean": {"rev-vdW-DF2": 1.11, "r²SCAN+rVV10": 0.99, "optB88-vdW": 1.18, "RPBE": 1.38}}, "top_above_the_free_molecule_eV": {"covered": {"rev-vdW-DF2": 1.07, "r²SCAN+rVV10": 1.16, "optB88-vdW": 1.09, "RPBE": 1.67, "range": "0.60 eV, 48% of their mean size (0.09 eV without RPBE)", "signs": "agree"}, "clean": {"rev-vdW-DF2": 0.97, "r²SCAN+rVV10": 0.85, "optB88-vdW": 1.0, "RPBE": 1.44}}, "top_above_the_products_eV": {"covered": {"rev-vdW-DF2": 0.79, "r²SCAN+rVV10": 0.84, "optB88-vdW": 0.85, "RPBE": 0.85, "range": "0.06 eV, 7% of their mean size (0.06 eV without RPBE)"}, "clean": {"rev-vdW-DF2": 1.51, "r²SCAN+rVV10": 1.56, "optB88-vdW": 1.5, "RPBE": 1.41}}, "reaction_energy_eV": {"covered": {"rev-vdW-DF2": 0.43, "r²SCAN+rVV10": 0.47, "optB88-vdW": 0.44, "RPBE": 0.73, "range": "0.30 eV, 58% of their mean size (0.04 eV without RPBE)", "signs": "agree"}, "clean": {"rev-vdW-DF2": -0.41, "r²SCAN+rVV10": -0.58, "optB88-vdW": -0.32, "RPBE": -0.03}}, "rise_of_the_top_from_the_clean_face_eV": {"rev-vdW-DF2": 0.1, "r²SCAN+rVV10": 0.31, "optB88-vdW": 0.09, "RPBE": 0.23, "range": "0.22 eV, 121% of their mean size (0.22 eV without RPBE)", "signs": "agree"}, "rates": {"about": "By transition-state theory, at kT/h over the highest in free energy of the top and the two sides, with no tunnelling, diffusion or count of equivalent paths. Where two fragments meet, a constant is per site, and is to be multiplied by both coverages. The adsorbate's atoms vibrate harmonically on a rigid slab, with imaginary modes and those under 50 cm⁻¹ raised to that, which understates the entropy of what is loosely bound. They leave out the layer's own vibrations and the entropy of its arrangements.", "°C": [200, 300, 400], "forward": {"rev-vdW-DF2_zero_point_change_to_the_top_eV": -0.1, "rev-vdW-DF2_prefactor_over_the_top_at_300_°C_per_s": "9.3e+09", "log10_rate_constant_per_s": {"rev-vdW-DF2": [-1.9, 0.1, 1.5], "r²SCAN+rVV10": [-2.9, -0.7, 0.8], "optB88-vdW": [-2.7, -0.5, 1.0], "RPBE": [-5.8, -3.1, -1.2], "range": [3.9, 3.2, 2.7], "range_without_RPBE": [1.0, 0.8, 0.7]}}, "backward": {"rev-vdW-DF2_zero_point_change_to_the_top_eV": -0.05, "rev-vdW-DF2_prefactor_over_the_top_at_300_°C_per_s": "7.1e+12", "log10_rate_constant_per_s": {"rev-vdW-DF2": [4.9, 6.3, 7.4], "r²SCAN+rVV10": [4.3, 5.9, 7.0], "optB88-vdW": [4.3, 5.8, 6.9], "RPBE": [4.2, 5.8, 6.9], "range": [0.7, 0.5, 0.5], "range_without_RPBE": [0.6, 0.5, 0.5]}}, "from_the_gas": {"about": "Of an ideal gas that is trapped at every collision, and then either leaves or takes this step, on 15 sites a nm². It assumes a free way to where the path begins, which may be a ready hole in the layer, so the real chance may be orders of magnitude lower.", "collisions_per_site_and_s_at_10_Pa": [20000.0, 18000.0, 17000.0], "log10_chance_per_collision_if_the_way_in_is_free": {"rev-vdW-DF2": [-13.6, -11.6, -10.2], "r²SCAN+rVV10": [-14.5, -12.4, -10.9], "optB88-vdW": [-13.8, -11.8, -10.4], "RPBE": [-19.9, -16.9, -14.7], "range": [6.3, 5.3, 4.5], "range_without_RPBE": [0.9, 0.8, 0.7]}}}, "in_rev-vdW-DF2": {"apart": {"CH4*": "it lies clear of the slab", "CH3*": "C to 1 Nb and 1 Si; H to 1 Nb", "H*": "H to 1 Nb and 1 Si"}, "along_the_path": {"before": {"eV_against_the_top_on_the_structures_mesh": -1.17, "parting_C1–H5_Å": 1.1, "bonded": "it lies clear of the slab"}, "top": {"eV_against_the_top_on_the_structures_mesh": 0.0, "parting_C1–H5_Å": 1.7, "bonded": "C to 1 Nb; H to 1 Nb and 1 Si"}, "after": {"eV_against_the_top_on_the_structures_mesh": -0.04, "parting_C1–H5_Å": 2.04, "bonded": "C to 1 Nb; H to 1 Nb and 1 Si"}}, "at_the_top": {"bonds_to_the_slab_Å": {"C1–Nb(s)": [2.41], "H5–Si(s)": [1.72], "H5–Nb(s)": [1.83]}, "own_bonds_Å": {"C1–H2": 1.09, "C1–H3": 1.1, "C1–H4": 1.1}, "bader_charge_e": -0.72, "bader_charges_e": {"C1": -0.33, "H2": 0.01, "H3": 0.0, "H4": -0.03, "H5": -0.37}, "work_function_eV": {"the_layer_alone": 3.68, "with_it": 3.67}, "wavenumbers_cm-1": "338i 183 302 335 385 422 731 947 1126 1397 1421 1719 2913 2985 3058", "to_the_nearest_spectators_Å": ["H4–H(l) 1.89", "H2–H(l) 2.09", "H2–H(l) 2.22"], "structure_Å": "C1 0.00 0.00 0.83; H2 -0.78 0.30 1.54; H3 0.01 -1.10 0.73; H4 0.96 0.31 1.27; H5 0.24 1.44 -0.03; Nb(s) -0.54 0.59 -1.44; Si(s) 0.33 2.96 -0.82; H(l) 2.33 -0.58 0.33; H(l) -2.85 0.13 1.73; H(l) -2.07 1.94 0.79"}}, "notes_on_the_results": {"doubts": ["CH4*, with the layer, moves an atom of the slab by about 1.53 Å, so it doesn't simply lie on the face as that was cut.", "CH3*, with the layer, moves an atom of the slab by about 2.04 Å, so it doesn't simply lie on the face as that was cut.", "H*, with the layer, moves an atom of the slab by about 1.4 Å, so it doesn't simply lie on the face as that was cut.", "The top, with the layer, moves an atom of the slab by about 2.05 Å, so it doesn't simply lie on the face as that was cut.", "The clean face's top moves an atom of the slab by 0.8 Å, so it doesn't simply lie on the face as that was cut."]}, "run_times": ["a search for a fragment's layers with the learned potential PET-MAD (167 atoms): 6,294 s on 16 vCPUs (AMD EPYC).", "anneals by molecular dynamics, and relaxations with a learned potential, and not DFT (135 atoms): 96 s on one shared H100.", "relaxations with a learned potential, and not DFT (135 atoms): 2 s on one shared H100.", "rev-vdW-DF2 relaxation of a slab in our DFT code, 5 runs (135 atoms): 147 to 368 s each on 16 vCPUs (AMD EPYC, Intel Xeon).", "rev-vdW-DF2 single point on a slab in our DFT code, with a search for lower electronic states, 3 runs (135 to 140 atoms): 59 to 356 s each on 16 vCPUs (AMD EPYC, Intel Xeon).", "a search for a fragment's poses with the learned potential PET-MAD (92 atoms): 174 s on 16 vCPUs (Intel Xeon).", "a search for a step's saddles with the learned potential PET-MAD, 2 runs (92 to 140 atoms): 939 to 1,231 s each on 16 vCPUs (AMD EPYC).", "a search for a fragment's poses among spectators with the learned potential PET-MAD (140 atoms): 1,031 s on 16 vCPUs (AMD EPYC).", "rev-vdW-DF2 search for a saddle and its ends in our DFT code, with the learned potential PET-MAD choosing the steps (140 atoms): 1,964 s on 16 vCPUs (AMD EPYC).", "r²SCAN+rVV10 single point on a slab in our DFT code, with a search for lower electronic states, 2 runs (135 to 140 atoms): 167 to 246 s each on 16 vCPUs (AMD EPYC).", "optB88-vdW single point on a slab in our DFT code, with a search for lower electronic states, 2 runs (135 to 140 atoms): 49 to 78 s each on 16 vCPUs (AMD EPYC).", "RPBE single point on a slab in our DFT code, with a search for lower electronic states, 2 runs (135 to 140 atoms): 64 to 124 s each on 16 vCPUs (AMD EPYC, Intel Xeon).", "rev-vdW-DF2 force constants of an adsorbate by finite differences in our DFT code (140 atoms): 429 s on 16 vCPUs (AMD EPYC)."]}